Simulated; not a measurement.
{"formula": "Mg7Rh", "space_group": "R-3m", "property": "optical response and colour of a metal", "method": {"name": "r²SCAN", "program": "dft", "known_error": "In our tests on 21 metals, its reflectance near 633 nm missed the measured one by 4 percentage points in the median, but by 19 to 28 in copper, TiN and AuAl₂, and in an earlier test by 38 in VN."}, "notes": ["The spectrum is that of independent particles, without local fields or spin–orbit coupling. The free electrons' damping isn't calculated, but taken as 0.1 eV. The transitions between bands are smeared by 0.1 eV, and their lifetimes, which would smooth peaks and dips, are left out.", "A reflectance is a flat surface's at normal incidence, and the colour is that of its mirror reflection in daylight. They and ε are means over polarisations. The film is free-standing and has that mean ε, and the sunlight is AM1.5G. The sphere is far smaller than the wavelength, and a value for a range is a mean over photon energy.", "The lowest plasmon is taken as the first energy at which ε₁ rises through zero with an ε₂ under 2, or under 5 if that zero is sharp. The strongest peak of energy loss can lie far higher. Over 8 eV ε₁ often grazes zero, so the plasmon can be many eV wide, and another zero could have counted. Its energy hasn't been tested against measurement."], "values": {"unscreened_plasma_energy_of_free_electrons_eV": 6.02, "least_unscreened_plasma_energy_over_polarisations_eV": 5.68, "polarisation_of_plasmon_and_onset": "none, as they are those of the mean ε", "lowest_plasmon_eV": 11.62, "interband_onset_eV": null, "reflectance_percent": {"450 nm": 71, "550 nm": 71, "633 nm": 73, "650 nm": 73}, "permittivity_at_633_nm": {"ε1": -17, "ε2": 20}, "interband_ε2": {"0.5 eV": 59, "0.75 eV": 36, "1 eV": 33, "1.25 eV": 35, "1.5 eV": 29, "2 eV": 19, "3 eV": 8.6, "5 eV": 2.6}, "plasmonic_quality_−ε1/ε2_at_633_nm": 0.82, "colour_CIELAB": {"L*": 87, "a*": 1, "b*": 0, "C*": 1}, "sunlight_absorbed_by_an_opaque_piece_percent": 27, "daylight_through_a_10_nm_film_percent": 22, "width_of_hyperbolic_range_eV": 0.0, "absorption_of_a_small_sphere_in_water_um2_per_um3": {"400 to 700 nm": 14, "700 to 1350 nm": 3.7}, "mean_interband_ε2_from_800_to_2500_nm": 36}, "structure": {"cell": {"a": 4.787, "c": 23.647}, "sites": [["Mg", "3a", 0, 0, 0], ["Mg", "6c", 0, 0, 0.1315], ["Mg", "6c", 0, 0, 0.2494], ["Mg", "6c", 0, 0, 0.3844], ["Rh", "3b", 0, 0, 0.5]], "relaxed_in": "r²SCAN", "starting_structure": "a calculated one from the Alexandria database"}, "ground_state": {"method": "r²SCAN", "program": "dft", "energy_above_hull_meV_per_atom": 90, "magnetic_order": "none"}, "notes_on_the_results": {"notes": ["The free electrons' plasma energy is 6.02 eV (6.2 across c and 5.7 along c). With the transitions between bands, the lowest plasmon lies at 11.62 eV, where the mean ε₁ rises through zero and ε₂, with the free electrons' part, is 0.34.", "The mean ε₂ of the transitions between bands is already over 1 at 0.3 eV, the lowest energy that is looked at, so no onset is given. A clear window, in which it stays under 1 just above the plasmon, is looked for only where the plasmon lies under 5 eV.", "The absorption of a small sphere of it in water has no strong, clear peak between 0.5 and 5 eV, but rises to 198 μm² per μm³ by 5 eV. The sphere's plasmon needs ε₁ near −3.5 and a small ε₂."]}, "run_times": {"this_property": ["r²SCAN single point with independent-particle optics (8 atoms, 500 k-points, 96 bands, k·p interpolation between the k-points): 59 s on 4 vCPUs (Intel Xeon)."]}}